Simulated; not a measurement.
{"formula": "K2Ga2Se3", "space_group": "C2/m", "property": "refractive index and optical absorption", "method": {"name": "r²SCAN+rVV10 by independent particles, moved to HSE06's gap, without excitons, local fields, phonons or spin–orbit coupling", "program": "dft", "known_error": "In our tests on 54 crystals with direct gaps over 1.2 eV, it missed the refractive index measured below the gap by 3% on average, while Abbe numbers were about a quarter too high, and absorption near the edge was often only half the measured."}, "notes": ["The onsets share the error of HSE06's gap. In our tests on 150 semiconductors to which it gave 1 to 4 eV, HSE06 missed the measured gap by 0.3 eV on average, and was up to about 1 eV too narrow in ionic ones.", "Coordinates of k are in the reciprocal axes of the conventional cell.", "The remaining notes are on the crystal's structure and ground state.", "The gap in r²SCAN+rVV10 is typically 20 to 30% too narrow, by our tests."], "structure": {"cell": {"a": 7.063, "b": 12.217, "c": 9.221, "beta": 104.64}, "sites": [["K", "2a", 0, 0, 0], ["K", "2d", 0, 0.5, 0.5], ["K", "4g", 0, 0.345, 0], ["Ga", "8j", 0.0446, 0.1683, 0.636], ["Se", "4i", 0.2242, 0, 0.7409], ["Se", "8j", 0.2379, 0.1784, 0.2511]], "relaxed_in": "r²SCAN+rVV10", "starting_structure": "a calculated one from the Open Quantum Materials Database"}, "values": {"refractive_index_at_long_wavelengths": 2.34, "electronic_permittivity": 5.48, "refractive_index_at_589_nm": 2.57, "refractive_index_at_589_nm_by_polarisation": {"along a": 2.52, "along b": 2.53, "perpendicular to the ab plane": 2.65}, "birefringence_at_long_wavelengths": 0.047, "birefringence_at_589_nm": 0.13, "abbe_number": null, "onset_of_direct_absorption_at_1_per_μm_eV": 2.22, "onset_above_band_gap_eV": 0.1, "onset_of_direct_absorption_at_10_per_μm_eV": 3.19, "direct_absorption_at_589_nm_per_μm": 0, "efficiency_of_an_ideal_solar_cell_0.5_μm_thick_by_direct_absorption_percent": 16.6}, "ground_state": {"method": "r²SCAN+rVV10", "program": "dft", "energy_above_hull_meV_per_atom": 0, "magnetic_order": "none"}, "notes_on_the_results": {"notes": ["Every transition is moved up by 0.43 eV, which makes the least direct gap 2.12 eV, as in HSE06. That is also its band gap.", "The transition across r²SCAN+rVV10's least direct gap, at the zone-boundary point k = (0, 0, 0.5), is allowed: its Kane energy 2|p|²/m is 1.78 eV, as a mean over polarisations.", "Some polarisation reaches 1 per μm at 2.13 eV, and at 3.04 eV all of them do, a spread of 0.91 eV. The first polarisation lies perpendicular to the ab plane and the last along b, 90° apart.", "Up to 9 eV, the mean ε₂, smoothed by 0.1 eV, has peaks of 2.9 at 3.5 eV, 8.7 at 4.4 eV and 9.5 at 5.6 eV.", "The mean index rises by 0.1608 from 656 to 486 nm, for an Abbe number of 9.8, which doesn't count, since the crystal absorbs at or near those wavelengths.", "Sunlight (AM1.5G) offers 12.1 mA/cm² above the band gap of 2.12 eV, of which a film 500 nm thick on a mirror, with no reflection at its front, absorbs 10.0. With only the radiative loss of a perfect absorber with that gap, a film's efficiency would be 16.6%."]}, "run_times": {"this_property": ["HSE06 single point with band energies (14 atoms, 24 k-points, bands at 2 k-points): 16 s on 16 vCPUs (AMD EPYC).", "r²SCAN+rVV10 single point with independent-particle optics (14 atoms, 45 k-points, 161 bands, k·p interpolation between the k-points): 78 s on 4 vCPUs (Intel Xeon).", "r²SCAN+rVV10 single point with independent-particle optics (14 atoms, 45 k-points, 1 k-point for the optics, 26 empty bands): 36 s on 4 vCPUs (Intel Xeon).", "Together these used 12 vCPU-minutes."]}}